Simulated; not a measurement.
{"formula": "Fe5Pt", "space_group": "Cmmm", "property": "relaxed structure and formation energy", "method": {"name": "r²SCAN", "program": "dft", "known_error": "On magnetic metals in our tests, it missed measured formation enthalpies by 0.08 eV per atom and volumes by 2% on average. Its competing phases and elements may have used one too. Put on one zero, their energies agreed within 0.13 meV per atom in nine of ten, but about one magnetic run in fifty ended in another state."}, "notes": ["A learned potential took the relaxation's first steps, and DFT finished it. No distortion of lower symmetry was looked for, except any that an order of spins or orbitals brings, so the crystal may be unstable against one.", "The values with spin–orbit coupling rest on a further run, with no atom moved and the spins started along c. All the others leave it out.", "The hull is built from a list of measured and predicted phases of these elements, in the same method. Most of those were relaxed by a learned potential and then loosely by DFT, which in a few left the potential's cell as it was.", "In our tests the cohesive energies of 22 transition metals missed by 0.4 eV per atom on average, and a compound carries its elements' errors in proportion.", "The states at the Fermi level are averaged over about 0.1 eV.", "A label such as Fe1 counts that element's sites, in the structure's order.", "The formation energy is relative to ferromagnetic bcc Fe and fcc Pt.", "r²SCAN puts the magnetic metals Cr, Fe and Co too low in energy beside many of their compounds, so one that has been made can seem unstable, most of all where that element is among its competing phases. In our tests, the formation energies of CoSb, Co₂P, Zr₂Co, HfCo₂, FeGe, FeSi and Cr₃Si lay about 0.1 to 0.2 eV per atom above measured ones, but those of Pt's alloys with Cr or Fe (CrPt₃, FePt, FePt₃ and Fe₃Pt) lay about as far below.", "r²SCAN can give a metal moments that are too large, or that the real one lacks, and can choose the wrong order."], "values": {"formation_energy_eV_per_atom": -0.133, "energy_above_hull_meV_per_atom": 27, "cohesive_energy_eV_per_atom": 4.97, "band_gap_eV": 0.0, "states_at_fermi_level_per_eV_per_atom": 0.46, "unenhanced_sommerfeld_coefficient_mJ_per_K2_per_mol_of_atoms": 1.1, "density_g_per_cm3": 10.43, "volume_Å3_per_atom": 12.59, "magnetic_order": "ferromagnetic", "kind_of_order_is_decided_in_this_method": true, "net_moment_μB_per_formula_unit": 14.74, "formation_energy_with_spin_orbit_eV_per_atom": -0.132, "band_gap_with_spin_orbit_eV": 0.0, "states_at_fermi_level_with_spin_orbit_per_eV_per_atom": 0.51, "dimensions_of_bonding": 3, "is_polar": false, "nearest_neighbours_Å": {"Fe–Fe": 2.42, "Fe–Pt": 2.55}, "neighbours": {"Fe1": "10 Fe (4 at 2.55, 2 at 2.90 and 4 at 2.99 Å) and 4 Pt at 2.55 Å", "Fe2": "12 Fe (8 at 2.50 to 2.55 and 4 at 2.89 to 2.90 Å) and 2 Pt at 2.96 Å", "Fe3": "12 Fe (6 at 2.42 to 2.55 and 6 at 2.89 to 2.99 Å) and 2 Pt at 2.59 Å", "Pt": "12 Fe (4 at 2.55, 4 at 2.59 and 4 at 2.96 Å) and 2 Pt at 2.90 Å"}, "lowest_mixture_of_other_formulas": [{"formula": "Fe8Pt", "space_group": "R-3", "share_of_atoms": 0.6, "formation_energy_eV_per_atom": -0.118, "structure_is_from": "our own calculations"}, {"formula": "Fe3Pt", "space_group": "Pm-3n", "share_of_atoms": 0.4, "formation_energy_eV_per_atom": -0.207, "structure_is_from": "Alexandria"}], "energy_above_that_mixture_meV_per_atom": 21}, "structure": {"cell": {"a": 2.899, "b": 12.449, "c": 4.186}, "sites": [["Fe", "2a", 0, 0, 0], ["Fe", "4i", 0, 0.3319, 0], ["Fe", "4j", 0, 0.1719, 0.5], ["Pt", "2c", 0.5, 0, 0.5]], "relaxed_in": "r²SCAN", "before_relaxation": {"source": "a calculated one from the Alexandria database", "space_group": "Cmmm", "cell": {"a": 2.917, "b": 12.414, "c": 4.198}, "sites": [["Fe", "2a", 0, 0, 0], ["Fe", "4i", 0, 0.3321, 0], ["Fe", "4j", 0, 0.1729, 0.5], ["Pt", "2c", 0.5, 0, 0.5]]}}, "notes_on_the_results": {"notes": ["The crystal lies 27 meV per atom above another structure of this formula, one from Alexandria in space group Cmmm too but with its atoms arranged differently. That structure has a formation energy of −0.160 eV per atom and 12.5 Å³ per atom, and is listed with 6 atoms in its primitive cell. On its own mesh of k-points, that structure's gap is zero in r²SCAN.", "The Fe₃Pt in the mixture lies 52 meV per atom below a measured form, which is in space group Pm-3m (COD 1523353)."]}, "run_times": {"relaxation_and_ground_state": ["The learned potential PET-OMat, first guess at the structure, which DFT may not use (6 atoms): 9 s on 4 vCPUs (AMD EPYC).", "r²SCAN single point, 14 runs: from 8 s (6 atoms, 120 k-points, spin-polarised) to 46 s (12 atoms, 280 k-points, spin-polarised, light settings) on 4 vCPUs (AMD EPYC), summing to 5.1 min.", "r²SCAN single point, 17 runs (12 atoms, spin-polarised): from 13 s (280 k-points, light settings) to 31 s (378 k-points, light settings) on 16 vCPUs (AMD EPYC), summing to 5.3 min.", "r²SCAN relaxation, 4 runs (spin-polarised): from 13 s (6 atoms, 560 k-points, 7 steps) to 57 s (12 atoms, 252 k-points, 9 steps) on 16 vCPUs, summing to 2.1 min.", "r²SCAN single point, 2 runs (spin-polarised, light settings): 35 s (6 atoms, 560 k-points) and 2.8 min (12 atoms, 280 k-points) on 4 vCPUs (AMD EPYC).", "r²SCAN single point with band energies (6 atoms, 1,120 k-points, bands at 491 k-points, spin-polarised): 18 s on 16 vCPUs (AMD EPYC).", "r²SCAN single point with density of states (6 atoms, 288 k-points, 2,304-point k-mesh for the density of states, spin-polarised): 10 s on 16 vCPUs (AMD EPYC).", "r²SCAN+SOC single point with density of states (6 atoms, 288 k-points, 2,304-point k-mesh for the density of states): 71 s on 16 vCPUs (AMD EPYC).", "Together these used 3.0 vCPU-hours."]}}